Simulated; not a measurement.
{"formula": "Cs3K2AgBi2", "space_group": "R-3m", "property": "electric field gradients and quadrupole couplings", "method": {"name": "r²SCAN+rVV10", "program": "dft", "known_error": "In our tests on 74 crystals, 83 quadrupole couplings of various elements lay typically 10% from the measured ones, and within 25% four times in five, though small ones can be far off."}, "notes": ["The gradients are for atoms at rest. Vzz is the tensor's principal value of largest size. A coupling is the size of eQVzz/h, for the isotope's tabulated quadrupole moment Q (Stone, IAEA, INDC(NDS)-0833, 2021, and for Bi arXiv:2503.19488). A site's number counts its element's sites in the structure's order. The gradients are calculated with harder PAW data than usual, which can change the gradients at elements other than Bi by about a tenth.", "Spin–orbit coupling is left out, which can move the gradients at and beside Bi. In our tests it moved some heavy elements' by next to nothing, and Bi's in Bi₂Se₃ by over half.", "The remaining notes are on the crystal's structure and ground state.", "With spin–orbit coupling a gap in r²SCAN+rVV10 is usually too narrow, so it needn't be nearer the real one than the gap without."], "caution": "The crystal's structure or ground state is in some doubt; see the notes after the results.", "structure": {"cell": {"a": 6.274, "c": 29.746}, "sites": [["Cs", "3a", 0, 0, 0], ["Cs", "6c", 0, 0, 0.1378], ["K", "6c", 0, 0, 0.2846], ["Ag", "3b", 0, 0, 0.5], ["Bi", "6c", 0, 0, 0.4074]], "relaxed_in": "r²SCAN+rVV10", "starting_structure": "a guess, made by putting other elements into another crystal's structure, and relaxing or resizing it with learned potentials"}, "values": {"sites": {"Cs1": {"Vzz_1e21_V_per_m2": 2.18, "asymmetry": 0.0, "isotope": "133Cs", "quadrupole_coupling_size_MHz": 0.181, "highest_NQR_line_MHz": 0.039}, "Cs2": {"Vzz_1e21_V_per_m2": 6.92, "asymmetry": 0.0, "isotope": "133Cs", "quadrupole_coupling_size_MHz": 0.574, "highest_NQR_line_MHz": 0.123}, "K": {"Vzz_1e21_V_per_m2": 0.96, "asymmetry": 0.0, "isotope": "39K", "quadrupole_coupling_size_MHz": 1.4, "highest_NQR_line_MHz": 0.698}, "Ag": {"Vzz_1e21_V_per_m2": -20.6, "asymmetry": 0.0}, "Bi": {"Vzz_1e21_V_per_m2": 22.6, "asymmetry": 0.0, "Vzz_axis": "along c (towards a neighbouring Ag)", "isotope": "209Bi", "quadrupole_coupling_size_MHz": 230, "highest_NQR_line_MHz": 38.4}}}, "ground_state": {"method": "r²SCAN+rVV10", "program": "dft", "energy_above_hull_meV_per_atom": 0, "magnetic_order": "none"}, "notes_on_the_results": {"notes": ["By Löwdin's projections, Bi's p orbital along the axis of Vzz holds 1.31 electrons, and the two across it 1.45 each on average. These counts move charge from anions to cations, so they compare only between sites with like neighbours, and to about 0.03 electron. In our tests an imbalance of under 0.2 electron followed the gradient poorly.", "The remaining notes are on the crystal's structure and ground state.", "At its size, the gap in r²SCAN+rVV10 is typically 20 to 40% too narrow, by our tests, and can be under half the real one."]}, "run_times": {"this_property": ["r²SCAN+rVV10 single point with electric field gradients (8 atoms, 108 k-points, 800 eV cutoff): 77 s on 4 vCPUs (Intel Xeon).", "r²SCAN+rVV10 single point (8 atoms, 108 k-points): 30 s on 4 vCPUs (Intel Xeon).", "Together these used 7.1 vCPU-minutes."]}}